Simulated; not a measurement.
{"formula": "AgInTe2", "space_group": "I-42d", "property": "a calculation that gave no result", "of": "the gap in a hybrid whose share of exact exchange follows the crystal's screening", "method": {"name": "a dielectric-dependent hybrid, starting from the crystal as relaxed in r²SCAN+rVV10", "program": "dft", "in_general": "DD-r²SCANH is r²SCAN with a share 1/ε∞ of exact exchange at every range. Elements beyond Ni bring spin–orbit coupling, except beside some lanthanides. Zero-point motion, narrowing wide gaps by up to 1 eV, is omitted. Allowing for both, over 39 solids (Riemelmoser et al., 2026, Nat. Commun. 17, 8323) its mean error was 0.1 eV for gaps under 4.5 eV and 0.4 above. HSE06 rivals it only below 2 eV. The DFT code gives the permittivity and the levels, and our own scripts find the band edges among them."}, "notes": ["Its times may leave out other runs that it had begun."], "structure": {"cell": {"a": 6.481, "c": 12.74}, "sites": [["Ag", "4a", 0, 0, 0], ["In", "4b", 0, 0, 0.5], ["Te", "8d", 0.2459, 0.25, 0.125]], "relaxed_in": "r²SCAN+rVV10", "starting_structure": "a measured one from the Crystallography Open Database"}, "notes_on_the_results": {"notes": ["The permittivity in r²SCAN didn't converge, so there is no share of exact exchange to take from it. Its last run gave 9.8 on average, which can't be trusted."]}, "run_times": {"this_calculation": ["r²SCAN DFPT permittivity and Born charges with their ground state, 2 runs (8 atoms): 5.5 min (147 k-points, 320-point k-mesh for the field's response in a reduced basis) and 19 min (600 k-points, 1,920-point k-mesh for the field's response in a reduced basis) on 16 vCPUs (Intel Xeon)."]}}